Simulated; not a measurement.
{"formula": "Ni5ZnAl2", "space_group": "I4/mmm", "property": "orbital make-up of the electronic states", "method": {"name": "r²SCAN, with Löwdin's projections of the states", "program": "our DFT code", "known_error": "In our tests on 61 crystals, our DFT code and VASP agreed within 0.05 eV on a centre and 1 point on a share nine times in ten, but another choice of orbitals often changes a share by 10 to 60% of itself, and typically moves a centre by 0.1 eV, or by 0.3 for an early metal's d and 0.7 for a metal's p."}, "notes": ["Our DFT code projects the states on free atoms' orbitals, made orthogonal by Löwdin's method, and our own script averages over energy, so counts and shares are approximate.", "A shell's centre is the mean energy of the middle 80% of its filled states, over all its element's atoms, and its marks are the means around their 10% and 90% points. Its count includes its share of the bonds, so a formally empty shell has one too.", "In our tests against measurement (in arXiv:1505.05245 and arXiv:2007.11150), r²SCAN put the d states of Zn and Cd 1.6 to 3.2 eV too high.", "Energies are from the Fermi level, and states are counted down to −12 eV, or −17 for Zn 3d and Al 3p. A shell may have gaps between its marks, so its centre is a mean and needn't be a level. Weight in a distant band can pull a mark far out, and the centre too.", "Densities of states are of both spins, and are converged to about 5%, except beside narrow peaks and in dips. Those at the Fermi level are averaged over about 0.1 eV, so beside a steep edge they take in its tail.", "The rest of the states lies in shells that aren't named, such as most elements' outer s, or in no orbital, as between the atoms. Most metals' empty p shells aren't projected on, so their neighbours' counts and shares take in part of that weight."], "values": {"filled_shells": {"Ni 3d": {"electrons_per_atom": 9.0, "centre_eV": -2.01, "lower_mark_eV": -3.7, "upper_mark_eV": -0.6}, "Zn 3d": {"electrons_per_atom": 9.9, "centre_eV": -7.46, "lower_mark_eV": -7.7, "upper_mark_eV": -6.8}, "Al 3p": {"electrons_per_atom": 2.5, "centre_eV": -4.51, "lower_mark_eV": -8.2, "upper_mark_eV": -1.5}}, "states_at_the_fermi_level_per_eV_per_atom": 0.54, "mean_states_per_eV_per_atom_in_ranges_from_the_fermi_level": {"−1.5 to 0 eV": 1.28, "−0.3 to 0 eV": 0.64, "0 to 0.3 eV": 0.53, "0 to 1.5 eV": 0.39}, "shares_at_the_fermi_level_percent": {"Ni 3d": 74, "Al 3p": 11, "the rest": 15}, "states_at_the_fermi_level_per_eV_per_atom_of_its_element": {"Ni 3d": 0.64, "Zn 3d": 0.008, "Al 3p": 0.24}}, "structure": {"cell": {"a": 4.089, "c": 10.834}, "sites": [["Ni", "2a", 0, 0, 0], ["Ni", "8g", 0, 0.5, 0.1248], ["Zn", "2b", 0, 0, 0.5], ["Al", "4e", 0, 0, 0.2453]], "relaxed_in": "r²SCAN", "starting_structure": "a calculated one from the Alexandria database"}, "ground_state": {"method": "r²SCAN", "program": "our DFT code", "energy_above_hull_meV_per_atom": 54, "magnetic_order": "none"}, "notes_on_the_results": {"notes": ["Within 1.5 eV of the Fermi level the density of states, per eV and atom and averaged over about 0.1 eV, is highest (3.12) at −0.70 eV. It stays above half of that from −0.83 to −0.58 eV. Within 1.5 eV of the Fermi level it is lowest (0.27) at the upper end of that range."]}, "run_times": {"this_property": ["Our DFT code, r²SCAN single point with density of states (8 atoms, 9×9×9 k-mesh, 17×17×17 k-mesh for the density of states): 23 s on 16 vCPUs (Intel Xeon)."]}}